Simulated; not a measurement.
{"formula": "SiP4H8", "space_group": "P2_1/c", "property": "relaxed structure and formation energy", "method": {"name": "r²SCAN+rVV10", "program": "dft", "known_error": "On molecular and organic crystals with hydrogen in our tests, none with a Hubbard U, it put 14 formation energies 0.1 eV per atom below their measured enthalpies, and made volumes 5% too small, on average. Its competing phases and elements may have used any of our builds. Put on one zero, their energies agreed within 0.13 meV per atom in nine of ten, but about one magnetic run in fifty ended in another state."}, "notes": ["The hull is built from a list of measured and predicted phases of these elements, in the same method. Most of those were relaxed by a learned potential and then loosely by DFT, which in a few left the potential's cell as it was.", "The formation energy leaves out zero-point energy, which matters with so much hydrogen.", "The cohesive energy is relative to free atoms, and not to free molecules.", "A label such as P1 counts that element's sites, in the structure's order.", "In a crystal of molecules, the gap in r²SCAN+rVV10 was typically 35 to 45% narrower than by G₀W₀ in our tests."], "structure": {"cell": {"a": 9.838, "b": 7.228, "c": 10.923, "beta": 103.37}, "sites": [["Si", "4e", 0.2542, 0.0576, 0.371], ["P", "4e", 0.0755, 0.0228, 0.2004], ["P", "4e", 0.197, 0.5851, 0.0378], ["P", "4e", 0.3039, 0.1412, 0.9231], ["P", "4e", 0.4464, 0.5759, 0.8289], ["H", "4e", -0.0209, 0.13, 0.2498], ["H", "4e", 0.1181, 0.1732, 0.1342], ["H", "4e", 0.0749, 0.6703, 0.9643], ["H", "4e", 0.281, 0.7441, 0.0341], ["H", "4e", 0.2834, 0.0814, 0.796], ["H", "4e", 0.3786, 0.7457, 0.7862], ["H", "4e", 0.4224, 0.4989, 0.7058], ["H", "4e", 0.4508, 0.1622, 0.9395]], "relaxed_in": "r²SCAN+rVV10", "before_relaxation": {"source": "a calculated one from the Materials Project", "space_group": "P2_1/c", "cell": {"a": 10.876, "b": 7.444, "c": 11.119, "beta": 101.45}, "sites": [["Si", "4e", 0.2442, 0.0649, 0.3536], ["P", "4e", 0.077, 0.043, 0.1978], ["P", "4e", 0.1907, 0.5631, 0.0202], ["P", "4e", 0.2968, 0.1466, 0.904], ["P", "4e", 0.411, 0.5789, 0.8056], ["H", "4e", 0.0033, 0.1673, 0.2494], ["H", "4e", 0.1226, 0.1737, 0.125], ["H", "4e", 0.1877, 0.74, 0.9722], ["H", "4e", 0.3178, 0.5764, 0.0815], ["H", "4e", 0.3367, 0.1121, 0.7923], ["H", "4e", 0.3431, 0.7375, 0.7653], ["H", "4e", 0.396, 0.5048, 0.686], ["H", "4e", 0.4194, 0.1899, 0.9685]]}}, "values": {"formation_energy_eV_per_atom": -0.035, "energy_above_hull_meV_per_atom": 22, "cohesive_energy_eV_per_atom": 2.93, "band_gap_eV": 3.6, "gap_is_direct": false, "least_direct_gap_eV": 3.74, "density_g_per_cm3": 1.41, "volume_Å3_per_atom": 14.53, "magnetic_order": "none", "dimensions_of_bonding": 0, "is_polar": false, "nearest_neighbours_Å": {"P–H": 1.42, "Si–P": 2.26}, "neighbours": {"Si": "4 P (2 at 2.26 and 2 at 2.27 Å) [SiP₄ tetrahedron]", "P1, P2, P3 and P4": "2 H at 1.42 Å (93 to 94° apart) and 1 Si at 2.26 to 2.27 Å", "H1, H2, H3, H4, H5, H6, H7 and H8": "1 P at 1.42 Å"}, "lowest_mixture_of_other_formulas": [{"formula": "PH3", "space_group": "Pnma", "share_of_atoms": 0.615, "formation_energy_eV_per_atom": -0.027, "structure_is_from": "our own calculations"}, {"formula": "SiP2", "space_group": "Pa-3", "share_of_atoms": 0.231, "formation_energy_eV_per_atom": -0.172, "structure_is_from": "the Materials Project"}, {"formula": "H2", "space_group": "I4/mmm", "share_of_atoms": 0.154, "formation_energy_eV_per_atom": -0.004, "structure_is_from": "the Materials Project"}], "energy_above_that_mixture_meV_per_atom": 22}, "notes_on_the_results": {"notes": ["DFT reaches this structure both by itself and after a learned potential has taken the relaxation's first steps. No distortion of lower symmetry was looked for, except any that an order of spins or orbitals brings, so the crystal may be unstable against one.", "The strongest bonds, judged by their lengths, form separate SiP₄H₈ groups, and the shortest contact between those is H–H at 2.26 Å. Between atoms other than H it is P–P at 3.66 Å.", "The formation energy is relative to diamond Si, black P (measured enthalpies usually start from red P or else from white P, which lies higher) and H₂ molecules.", "No moments survive from a start with parallel spins.", "The band gap is indirect, from the zone-boundary point k = (0.5, 0, 0) to a point near k = (0.33, 0.43, −0.56). The least direct gap lies at a point near k = (0.54, 0, −0.32). Here k is in the reciprocal axes of the conventional cell."]}, "run_times": {"relaxation_and_ground_state": ["The learned potential PET-MAD, first guess at the structure, which DFT may not use (52 atoms): 26 s on 4 vCPUs (AMD EPYC).", "r²SCAN+rVV10 single point, 2 runs (52 atoms, 12 k-points, spin-polarised): 12 to 13 s each on 16 vCPUs (AMD EPYC).", "r²SCAN+rVV10 relaxation, 6 runs (52 atoms): from 9 s (12 k-points, 2 steps) to 47 s (12 k-points, 23 steps) on 16 vCPUs (AMD EPYC), summing to 2.3 min.", "r²SCAN+rVV10 single point with band energies, 3 runs (52 atoms, 18 k-points): from 13 s (bands at 43 k-points) to 20 s (bands at 37 k-points) on 16 vCPUs (AMD EPYC), summing to 52 s.", "Together these used 59 vCPU-minutes."]}}